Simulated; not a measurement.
{"formula": "Sc4C2PS", "space_group": "P-6m2", "property": "optical response and colour of a metal", "method": {"name": "r²SCAN", "program": "dft", "known_error": "In our tests on 21 metals, its reflectance near 633 nm missed the measured one by 4 percentage points in the median, but by 19 to 28 in copper, TiN and AuAl₂, and in an earlier test by 38 in VN."}, "notes": ["The spectrum is that of independent particles, without local fields or spin–orbit coupling. The free electrons' damping isn't calculated, but taken as 0.1 eV. The transitions between bands are smeared by 0.1 eV, and their lifetimes, which would smooth peaks and dips, are left out.", "A reflectance is a flat surface's at normal incidence, and the colour is that of its mirror reflection in daylight. They and ε are means over polarisations. The film is free-standing and has that mean ε, and the sunlight is AM1.5G. The sphere is far smaller than the wavelength, and a value for a range is a mean over photon energy.", "The lowest plasmon is taken as the first energy at which ε₁ rises through zero with an ε₂ under 2, or under 5 if that zero is sharp. The strongest peak of energy loss can lie far higher. Over 8 eV ε₁ often grazes zero, so the plasmon can be many eV wide, and another zero could have counted. Its energy hasn't been tested against measurement."], "values": {"unscreened_plasma_energy_of_free_electrons_eV": 3.54, "least_unscreened_plasma_energy_over_polarisations_eV": 0.31, "polarisation_of_plasmon_and_onset": "across c", "lowest_plasmon_eV": 19.16, "interband_onset_eV": 0.32, "reflectance_percent": {"450 nm": 41, "550 nm": 39, "633 nm": 36, "650 nm": 36}, "permittivity_at_633_nm": {"ε1": 8.4, "ε2": 8.1}, "interband_ε2": {"0.5 eV": 2.4, "0.75 eV": 7.7, "1 eV": 13, "1.25 eV": 9.3, "1.5 eV": 7.8, "2 eV": 8.2, "3 eV": 7.1, "5 eV": 8.0}, "colour_CIELAB": {"L*": 69, "a*": -4, "b*": -2, "C*": 5}, "sunlight_absorbed_by_an_opaque_piece_percent": 58, "daylight_through_a_10_nm_film_percent": 36, "width_of_hyperbolic_range_eV": 0.45, "absorption_of_a_small_sphere_in_water_um2_per_um3": {"400 to 700 nm": 18, "700 to 1350 nm": 8.8}, "mean_interband_ε2_from_800_to_2500_nm": 8.8}, "structure": {"cell": {"a": 3.412, "c": 12.285}, "sites": [["Sc", "2g", 0, 0, 0.3562], ["Sc", "2h", "1/3", "2/3", 0.1551], ["C", "2i", "2/3", "1/3", 0.2562], ["P", "1a", 0, 0, 0], ["S", "1d", "1/3", "2/3", 0.5]], "relaxed_in": "r²SCAN", "starting_structure": "a calculated one from the Open Quantum Materials Database"}, "ground_state": {"method": "r²SCAN", "program": "dft", "energy_above_hull_meV_per_atom": 97, "magnetic_order": "none"}, "notes_on_the_results": {"notes": ["The free electrons' plasma energy is 3.54 eV (4.3 across c and 0.3 along c). The plasmon is given for light polarised across c, where the crystal conducts best. That polarisation's ε₁ first rises through zero at 1.39 eV, but with an ε₂ of 9.4 that is too damped to count as a plasmon. The lowest zero that is sharp, or has little loss, is the plasmon at 19.16 eV.", "Up to 8 eV, the mean ε₂ of the transitions between bands has local peaks of 13 at 1.0 eV, 14 at 2.4 eV, 8.5 at 5.8 eV and 7.5 at 7.4 eV. For light polarised across c, the ε₂ of the transitions between bands first reaches 1 at 0.32 eV. A clear window, in which it stays under 1 just above the plasmon, is looked for only where the plasmon lies under 5 eV.", "At 633 nm, depending on the polarisation, it reflects 35% across c and 40% along c, a contrast of 5 points.", "Between 0.5 and 5 eV, a small sphere of it in water absorbs with its most prominent peak at 3.00 eV, where its cross-section for each volume is 31 μm² per μm³ and ε is 1.4 + 5.9i for the polarisation that absorbs most. By 5 eV that cross-section has risen further, to 41. The sphere's plasmon needs ε₁ near −3.5 and a small ε₂.", "From 0.3 eV, the lowest energy that is looked at, to 0.75 eV the crystal is hyperbolic: ε₁ is negative for one polarisation and positive for another, and in both larger in size than ε₂. The loss matters least at 0.52 eV, where ε is −49 + 15i across c and 23 + 4.0i along c. Its upper end is set by the negative ε₁, and just beyond it ε is −8.8 + 8.9i across c."]}, "run_times": {"this_property": ["r²SCAN single point with independent-particle optics (8 atoms, 676 k-points, 90 bands, k·p interpolation between the k-points): 40 s on 4 vCPUs (AMD EPYC)."]}}